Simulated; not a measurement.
{"formula": "C8H5FeNO2S", "space_group": "P2_1/m", "property": "spin–orbit splittings at the band edges", "method": {"name": "r²SCAN with spin–orbit coupling", "program": "dft", "known_error": "In our tests on 11 semiconductors with no atom heavier than tellurium, r²SCAN's split-off energies were typically 5% under the measured ones (in Carrier and Wei, arXiv:cond-mat/0403409), while its gaps are usually too narrow, and its spin splittings have had only one test against measurement (Sakano et al., arXiv:1205.3005)."}, "notes": ["The bands, and so the gap, were made self-consistent with spin–orbit coupling, with no atom moved.", "The crystal has an inversion, which with time reversal keeps every level twofold, so no band's spins are split.", "Coordinates of k are in the reciprocal axes of the conventional cell.", "The remaining notes are on the crystal's structure and ground state.", "In a crystal of molecules, the gap in r²SCAN+rVV10 was typically 35 to 45% narrower than by G₀W₀ in our tests."], "values": {"r²SCAN_gap_without_the_coupling_eV": 2.55, "r²SCAN_gap_with_the_coupling_eV": 2.55, "valence_top_at": "zone-boundary point k = (0.5, 0, −0.5)", "conduction_bottom_at": "near k = (0.17, 0, −0.17)", "valence_spin_splitting_meV": 0, "valence_spin_splitting_coefficient_α_eV_Å": 0, "conduction_spin_splitting_meV": 0, "conduction_spin_splitting_coefficient_α_eV_Å": 0}, "structure": {"cell": {"a": 6.196, "b": 8.759, "c": 7.811, "beta": 91.02}, "sites": [["N", "2e", 0.082, 0.25, 0.0551], ["H", "2e", 0.6378, 0.25, 0.1079], ["H", "4f", 0.303, 0.596, 0.4191], ["H", "4f", 0.3419, 0.5012, 0.0937], ["Fe", "2e", 0.9413, 0.25, 0.8368], ["C", "2e", 0.1695, 0.25, 0.1896], ["C", "2e", 0.6443, 0.25, 0.9697], ["C", "4f", 0.1024, 0.1003, 0.7603], ["C", "4f", 0.3188, 0.6692, 0.3088], ["C", "4f", 0.3404, 0.6186, 0.1352], ["O", "4f", 0.2024, -0.0002, 0.712], ["S", "2e", 0.2938, 0.25, 0.3732]], "relaxed_in": "r²SCAN+rVV10", "starting_structure": "a measured one from the Crystallography Open Database"}, "ground_state": {"method": "r²SCAN+rVV10", "program": "dft", "energy_above_hull_meV_per_atom": 332, "magnetic_order": "none"}, "notes_on_the_results": {"notes": ["Without the coupling, neither edge is a threefold level that lies clear of the other bands, so no split-off energy is given."]}, "run_times": {"this_property": ["r²SCAN single point (36 atoms, 24 k-points): 15 s on 4 vCPUs (AMD EPYC).", "r²SCAN single point (36 atoms, 96 k-points): 7 s on 16 vCPUs (AMD EPYC).", "r²SCAN single point with band energies, 3 runs (36 atoms, 24 k-points): from 7 s (bands at 10 k-points) to 18 s (bands at 76 k-points) on 16 vCPUs (AMD EPYC), summing to 34 s.", "r²SCAN+SOC single point with band energies (36 atoms, 24 k-points, with a search for the band edges over many further k-points): 21 s on 16 vCPUs (AMD EPYC).", "Together these used 18 vCPU-minutes."]}}